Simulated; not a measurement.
{"formula": "C6H8O4Zn", "space_group": "P-1", "property": "band gap under pressure", "method": {"name": "r²SCAN+rVV10, from cells of slightly less and more volume with the shape and atoms relaxed, at 0 K", "program": "dft", "known_error": "In our tests of r²SCAN on nine mostly stiff crystals without moments, the gap's dE/d ln V was on average 1.0 eV from the measured one and its dE/dP 7 meV per GPa, though a soft crystal's error per GPa can be many times that."}, "notes": ["Its molecules, chains or layers are only weakly bound to one another, so the modulus, and any slope per GPa, is rough.", "The remaining notes are on the crystal's structure and ground state.", "Another structure of this formula may hold other molecules, as an isomer does, and then isn't a form of the same compound.", "The gap in r²SCAN+rVV10 is typically 20 to 30% too narrow, by our tests."], "caution": "Some of these results are doubtful; see the notes after them.", "values": {"gap_slope_with_pressure_meV_per_GPa": 33.9, "gap_slope_with_log_volume_eV": -0.65, "least_direct_gap_slope_with_log_volume_eV": -0.65, "hydrostatic_bulk_modulus_GPa": 19.1}, "structure": {"cell": {"a": 4.813, "b": 6.594, "c": 11.42, "alpha": 106.17, "beta": 94.13, "gamma": 94.55}, "sites": [["Zn", "2i", 0.2445, 0.2034, 0.0883], ["H", "2i", 0.0859, 0.8032, 0.3346], ["H", "2i", 0.0866, 0.8377, 0.6154], ["H", "2i", 0.1971, 0.4491, 0.5663], ["H", "2i", 0.2551, 1.0009, 0.5372], ["H", "2i", 0.4333, 0.9569, 0.6683], ["H", "2i", 0.4989, 0.3118, 0.5633], ["H", "2i", 0.5087, 0.3539, 0.7851], ["H", "2i", 0.5209, 0.5831, 0.6439], ["C", "2i", 0.0496, 0.1223, 0.827], ["C", "2i", 0.1137, 0.174, 0.7097], ["C", "2i", 0.1933, 0.5639, 0.8187], ["C", "2i", 0.2304, 0.9803, 0.6275], ["C", "2i", 0.3149, 0.3761, 0.7367], ["C", "2i", 0.3867, 0.4334, 0.6206], ["O", "2i", 0.0694, 0.4508, 0.1783], ["O", "2i", 0.1678, 0.0022, 0.1788], ["O", "2i", 0.2219, 0.2008, 0.9199], ["O", "2i", 0.3469, 0.7313, 0.8766]], "relaxed_in": "r²SCAN+rVV10", "starting_structure": "a measured one from the Crystallography Open Database"}, "ground_state": {"method": "r²SCAN+rVV10", "program": "dft", "energy_above_hull_meV_per_atom": 102, "band_gap_eV": 5.58, "magnetic_order": "none"}, "notes_on_the_results": {"notes": ["With 2% less and more volume (steps of 0.02 in ln V), and the shape and atoms relaxed, the pressure changes by +0.42 and −0.34 GPa, which is a bulk modulus of 19.1 GPa. Each 1% of volume changes a by 0.21%, b by 0.34% and c by 0.42%, and the angles too.", "The r²SCAN+rVV10 gap changes by +10 meV when squeezed and by −15 meV when stretched, so dE/d ln V is −0.65 eV and dE/dP is 33.9 meV per GPa.", "The gap stays direct, so the least direct gap has nearly the same slope.", "A slope of under 1 eV in the volume is within the method's error, so even its sign is unsure.", "The remaining notes are on the crystal's structure and ground state.", "Another structure of this formula, a measured one (COD 4106603) in space group P2/c, lies 7 meV per atom below the crystal."]}, "run_times": {"this_property": ["r²SCAN+rVV10 relaxation in a fixed cell, 11 runs (38 atoms, 120 k-points): from 17 s (1 step) to 67 s (8 steps) on 16 vCPUs (AMD EPYC), summing to 8.1 min.", "r²SCAN+rVV10 single point with band energies, 3 runs (38 atoms, 30 k-points, bands at 36 k-points): 9 to 10 s each on 16 vCPUs (AMD EPYC), summing to 28 s.", "Together these used 2.3 vCPU-hours."]}}